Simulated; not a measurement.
{"molecule": "Mo(OMe)3", "what": "How trimethoxomolybdenum ionises, takes up an electron and breaks into ions, in the gas", "formula": "C3H9MoO3", "ligands": {"OMe": "methoxo"}, "about": "Each species is calculated as one molecule in vacuum, in its lowest form found. Molecules are chosen to fill series, and some have never been made.", "series": ["The ions of M(OMe)3, in the gas", "The ions of MoX3, in the gas", "The ions of MoCp₃₋ₙ(OMe)ₙ, in the gas", "The ions of MoCl₃₋ₙ(OMe)ₙ, in the gas", "The ions of Mo(OMe)ₙ, in the gas", "Ions by the loss of OMe from M(OMe)3, in the gas", "Ions by the loss of X from MoX3, in the gas", "Ions by the loss of OMe from MoCp₃₋ₙ(OMe)ₙ, in the gas", "Ions by the loss of OMe from Mo(OMe)ₙ, in the gas"], "method": {"program": "PySCF 2.15.1, with density fitting. Our own code converges most of its orbitals, by direct minimisation, moves the atoms, and does some of its sums in a faster order.", "structures": "Relaxed in ωB97X-D3(BJ) and def2-TZVP (def2-SVP on C and H past 12 atoms), with core potentials beyond Kr, and with diffuse s and p functions for an anion. Differences of its forces gave the harmonic vibrations. Hirshfeld's charges and spins rest on spherical, spin-restricted Hartree–Fock atoms in their ground configurations, with fractional fillings.", "search": "A neutral's shapes, conformers and spins were searched with the learned potential OrbMol-v2, and then with DFT. Each ion was relaxed in its likely spins, first in def2-SVP, from the neutral's structure, from forms that the potential proposed and, with up to 8 atoms, from stretched and bent ones. It's the lowest form that any start reached, even if its bonds changed. Other isomers weren't searched for, and may lie lower.", "energies": "Differences of single points on those structures, with all electrons and scalar relativity (X2C), in x2c-TZVPPall with diffuse s, p and d functions (on H, x2c-TZVPall with a diffuse s). Each electronic state is the lowest found in ωB97X-D3(BJ), and the other methods start from it. Open shells are unrestricted, and so is a singlet where that was found to lower it. The main method is ωB97M-V, whose VV10 term is added after convergence, and B2GP-PLYP is a double hybrid. Each species has the spin that is lowest in ωB97M-V, unless all three other functionals put another lower. PBE0, and r²SCAN more so, tend to spread a hole or an extra electron too widely, which makes such ions too stable. An anion counts only if it holds its electron, in ωB97M-V and at its own structure, since the energy of one that doesn't depends on the basis.", "CCSD(T)": "On BHandHLYP's determinant of the same state, in x2c-QZVPPall with diffuse s to f functions (on H, x2c-TZVPPall with diffuse s and p). The empty orbitals are cut to the natural ones with fillings over about 10⁻⁴, and MP2 adds the rest. The valence is correlated, with the outer core of groups 1 to 12 and the filled d shell of groups 13 and 14. It isn't extrapolated to a complete basis.", "shared_terms": "Every method's value includes the same spin–orbit shift, from two-component X2C with Boettger's screening, in a split-valence basis, with 30% exact and 70% non-collinear Slater exchange, whose spin part is scaled where a transition metal's spin would otherwise change. In tests that scaling itself lowered a state by up to 0.14 eV (2% of an ionisation energy), and which states had it isn't recorded. The shift can also miss much of a degenerate level's lowering, which matters most in small radicals of heavy metals. Adiabatic values and thresholds are for 0 K, with the same unscaled zero-point energies. Vertical ones have none. An affinity is positive where the anion lies below the neutral.", "neutrals_whose_search_was_refined_in_PBE0-D3(BJ)_in_dft": ["Mo(OMe)3", "OCH3"]}, "checks_against_measurements": ["On 24 measured vertical ionisation energies of transition metals' compounds (d⁰ and d¹⁰ halides and oxides, metallocenes and two carbonyls), ωB97M-V is off by a mean of 0.22 eV (2.3%), which passes the limit of 5% that was set beforehand, as do its trends. It had no case like this one, so this counts as unchecked.", "On 23 measured adiabatic ionisation energies of transition metals' compounds (small oxides, carbonyls, Cp compounds and three monofluorides), ωB97M-V is off by a mean of 0.22 eV (2.9%), which passes the limit of 5% that was set beforehand, as do its trends. It had no case like this one, so this counts as unchecked.", "On 36 measured adiabatic electron affinities of transition metals' compounds (mostly oxides and carbonyls, with only two halides), ωB97M-V is off by a mean of 0.20 eV (9.8%), which passes the limit of 12% that was set beforehand, as do its trends. It had no case like this one, so this counts as unchecked.", "On 14 measured vertical detachment energies (two thirds of them of metal halides' closed-shell anions), ωB97M-V is off by a mean of 0.13 eV (2.7%), but that is too few to judge. It gave no value for 1 more. Its mean signed error is -2.0%, and its largest is 0.22 eV. Its differences between related molecules are 17% off, and 5 of the 5 that are clearly not zero have the right sign. The other methods' mean errors are PBE0-D3(BJ) 11.1% on 14, r²SCAN-D4 15.0% on 14, B2GP-PLYP-D3(BJ) 5.4% on 14, CCSD(T) 1.2% on 14.", "On 16 measured thresholds of dissociative ionisation (of halomethanes, three hydrides and three carbonyls), ωB97M-V is off by a mean of 0.25 eV (2.1%), which passes the limit of 3% that was set beforehand, as do its trends. It had no case like this one, so this counts as unchecked.", "Vertical affinities and the other thresholds have no check of their own."], "check_of_the_search": "120 of these molecules, of up to 25 atoms, were drawn at random and calculated again from other starts, with twice the search. Of 63 main-group ones, 59 kept their ionisation energies and adiabatic affinity within 0.05 eV (about 0.5% of an ionisation energy), and in 1 a value changed by over 0.2 eV or only one search found the ion. Of 57 with a transition metal, 54 kept their ionisation energies and adiabatic affinity within 0.05 eV (about 0.5% of an ionisation energy), and in none a value changed by over 0.2 eV or only one search found the ion.", "check_in_a_second_code": "Psi4 1.11 repeated ωB97M-V's single points for 56 small molecules drawn at random, from its own first guess and with no search for the electronic state. Of 99 adiabatic ionisation energies and affinities, 88 agree within 0.02 eV (about 0.2% of an ionisation energy, or 1% of an affinity), and 9 differ by over 0.1 eV. In 8 of those Psi4's total energies are the higher, as they would be if it stopped in a higher state. The median difference is 0.3 meV. ", "doubts": ["Some of these results are doubtful; see the notes after them."], "ionisation": {"vertical_ionisation_energy": {"eV": {"ωB97M-V": 7.74, "PBE0-D3(BJ)": 7.67, "r²SCAN-D4": 7.42, "B2GP-PLYP-D3(BJ)": 7.49, "CCSD(T)": 7.61}, "agreement": "They agree on its sign, and span 0.32 eV (4% of ωB97M-V's).", "of_which_eV": {"spin–orbit": -0.03}}, "adiabatic_ionisation_energy": {"eV": {"ωB97M-V": 6.42, "PBE0-D3(BJ)": 6.6, "r²SCAN-D4": 6.47, "B2GP-PLYP-D3(BJ)": 6.19, "CCSD(T)": 6.27}, "agreement": "They agree on its sign, and span 0.41 eV (6% of ωB97M-V's).", "of_which_eV": {"zero-point": 0.05, "spin–orbit": -0.01}}, "the_ion's_relaxation_from_the_neutral's_structure_in_ωB97M-V_eV": -1.39, "the_orbital_that_is_emptied_in_ωB97M-V": {"percent_on": {"Mo 4d": 77, "O 2p": 16}, "rms_radius_Å": 1.4, "without_that_electron_it_is_a": "triplet"}}, "attachment": {"vertical_electron_affinity": {"eV": {"ωB97M-V": 0.28, "PBE0-D3(BJ)": 0.19, "r²SCAN-D4": 0.21, "B2GP-PLYP-D3(BJ)": 0.02, "CCSD(T)": 0.33}, "agreement": "They leave its sign open, as one is within 0.05 eV of zero, and span 0.31 eV (111% of ωB97M-V's).", "of_which_eV": {"spin–orbit": 0.0}}, "adiabatic_electron_affinity": {"eV": {"ωB97M-V": 0.43, "PBE0-D3(BJ)": 0.28, "r²SCAN-D4": 0.33, "B2GP-PLYP-D3(BJ)": 0.39, "CCSD(T)": 0.48}, "agreement": "They agree on its sign, and span 0.20 eV (47% of ωB97M-V's).", "of_which_eV": {"zero-point": 0.05, "spin–orbit": 0.0}}, "anion's_vertical_detachment_energy": {"eV": {"ωB97M-V": 0.51, "PBE0-D3(BJ)": 0.36, "r²SCAN-D4": 0.39, "B2GP-PLYP-D3(BJ)": 0.47, "CCSD(T)": 0.56}, "agreement": "They agree on its sign, and span 0.20 eV (39% of ωB97M-V's).", "of_which_eV": {"spin–orbit": 0.0}}, "the_ion's_relaxation_from_the_neutral's_structure_in_ωB97M-V_eV": -0.1, "the_extra_electron's_orbital_in_the_relaxed_anion_in_ωB97M-V": {"percent_on": {"Mo 4d": 56, "Mo 5s": 38}, "rms_radius_Å": 2.1, "without_that_electron_it_is_a": "quartet"}}, "breaking": {"a_threshold_is": "The least energy that an electron has to bring, for two parts at rest in their lowest forms. An ion can appear later than that, since no barrier or rate of breaking is calculated, and attachment happens only at the molecule's resonances, which aren't calculated either. A negative threshold means that the step gives out energy. To break a bond into neutrals or an ion pair, an electron usually has to excite the molecule first, which can take several eV more than the energy given. Only the breaks that are listed were calculated, and another, such as one within a ligand or the loss of H2 or HX, may need less.", "breaks": [{"parts": [{"species": "Mo(OMe)2", "name": "dimethoxomolybdenum", "spins": {"Mo(OMe)2": "triplet"}, "notes": ["Its ions weren't calculated here."]}, {"species": "OCH3", "name": "methoxy radical", "spins": {"OCH3": "doublet", "OCH3⁺": "singlet", "OCH3⁻": "singlet"}, "in_ωB97M-V_eV": {"adiabatic ionisation energy, to OCH3⁺ (rearranged)": 7.17, "adiabatic electron affinity": 1.46}, "notes": ["OCH3⁺ has 1 stretched or broken C–H bond (1.89 Å) and 1 new O–H contact at a bonding distance (0.98 Å).", "In the search's def2-SVP, the lowest form with the neutral's bonds is a triplet 3.5 eV higher, which may not be a minimum."]}], "thresholds": [{"bond dissociation energy at 0 K": "Mo(OMe)3 → Mo(OMe)2 + OCH3", "eV": {"ωB97M-V": 3.83, "PBE0-D3(BJ)": 4.12, "r²SCAN-D4": 4.21, "B2GP-PLYP-D3(BJ)": 3.96, "CCSD(T)": 3.97}, "agreement": "They agree on its sign, and span 0.38 eV (10% of ωB97M-V's).", "of_which_eV": {"zero-point": -0.1, "spin–orbit": -0.02}}, {"dissociative ionisation": "e⁻ + Mo(OMe)3 → Mo(OMe)2 + OCH3⁺ (rearranged) + 2 e⁻", "eV": {"ωB97M-V": 11.0, "PBE0-D3(BJ)": 11.48, "r²SCAN-D4": 11.65, "B2GP-PLYP-D3(BJ)": 11.13, "CCSD(T)": 11.12}, "agreement": "They agree on its sign, and span 0.65 eV (6% of ωB97M-V's).", "of_which_eV": {"zero-point": 0.01, "spin–orbit": -0.02}, "dissociation_energy_of_Mo(OMe)3⁺_into_these_in_ωB97M-V_eV": 4.58}, {"dissociative attachment": "e⁻ + Mo(OMe)3 → Mo(OMe)2 + OCH3⁻", "eV": {"ωB97M-V": 2.36, "PBE0-D3(BJ)": 2.74, "r²SCAN-D4": 2.82, "B2GP-PLYP-D3(BJ)": 2.46, "CCSD(T)": 2.43}, "agreement": "They agree on its sign, and span 0.46 eV (19% of ωB97M-V's).", "of_which_eV": {"zero-point": -0.13, "spin–orbit": -0.02}, "dissociation_energy_of_Mo(OMe)3⁻_into_these_in_ωB97M-V_eV": 2.79}]}], "notes": ["Some or all of the channels that give an ion of Mo(OMe)2 are missing here, and they may need much less than those given."]}, "structures": [{"species": "Mo(OMe)3", "spin": "quartet", "⟨S²⟩_in_ωB97M-V": 3.76, "spins_relaxed": ["doublet", "quartet"], "electronic_energies_of_other_low_spins_over_this_one_eV": {"doublet": {"ωB97M-V": 0.37, "PBE0-D3(BJ)": 0.58, "r²SCAN-D4": 0.53, "B2GP-PLYP-D3(BJ)": 0.38}}, "in_ωB97X-D3(BJ)": {"parts": [{"part": "Mo", "count": 1, "Hirshfeld_charge_e": 0.69, "Hirshfeld_spin": 2.66}, {"part": "OMe", "count": 3, "distances_Å": {"Mo–O": 1.891}, "Hirshfeld_charge_e": -0.23, "Hirshfeld_spin": 0.11}], "angles_degrees": {"O–Mo–O": [120]}, "zero_point_energy_eV": 3.391, "atoms_Å": "Mo 0.000 0.000 0.000; C -0.691 2.898 0.384; O 0.252 1.857 0.250; H -1.733 2.530 0.335; H -0.551 3.640 -0.421; H -0.553 3.409 1.353; C -1.290 -1.542 2.234; O -0.153 -1.142 1.499; H -2.226 -1.119 1.823; H -1.196 -1.212 3.283; H -1.377 -2.642 2.223; C -1.252 -0.926 -2.570; O -0.126 -0.714 -1.746; H -1.334 -1.996 -2.827; H -1.147 -0.352 -3.507; H -2.195 -0.617 -2.081"}}, {"species": "Mo(OMe)3⁺", "spin": "singlet", "spins_relaxed": ["singlet", "triplet", "quintet"], "electronic_energies_of_other_low_spins_over_this_one_eV": {"triplet": {"ωB97M-V": 0.22, "PBE0-D3(BJ)": -0.02, "r²SCAN-D4": -0.05, "B2GP-PLYP-D3(BJ)": 0.2}}, "starts_relaxed": {"by the learned potential": 60, "by DFT": 6}, "in_ωB97X-D3(BJ)": {"parts": [{"part": "Mo", "count": 1, "Hirshfeld_charge_e": 0.83}, {"part": "OMe", "count": 3, "distances_Å": {"Mo–O": 1.765}, "Hirshfeld_charge_e": 0.06}], "angles_degrees": {"O–Mo–O": [120]}, "zero_point_energy_eV": 3.446, "atoms_Å": "Mo 0.000 0.000 0.000; C 0.591 3.126 0.320; O 0.321 1.726 0.181; H 0.373 3.421 1.355; H -0.049 3.672 -0.386; H 1.652 3.289 0.085; C -0.103 -1.873 2.590; O -0.071 -1.038 1.425; H 0.579 -2.717 2.423; H -1.134 -2.229 2.721; H 0.216 -1.277 3.455; C -0.392 -1.267 -2.910; O -0.221 -0.692 -1.608; H -1.008 -0.584 -3.509; H -0.884 -2.242 -2.797; H 0.604 -1.384 -3.359"}}, {"species": "Mo(OMe)3⁻", "spin": "triplet", "⟨S²⟩_in_ωB97M-V": 2.04, "spins_relaxed": ["singlet", "triplet", "quintet"], "electronic_energies_of_other_low_spins_over_this_one_eV": {"quintet": {"ωB97M-V": 0.18, "PBE0-D3(BJ)": 0.06, "r²SCAN-D4": 0.11, "B2GP-PLYP-D3(BJ)": 0.25}, "singlet": {"ωB97M-V": 0.39, "PBE0-D3(BJ)": 0.41, "r²SCAN-D4": 0.4, "B2GP-PLYP-D3(BJ)": 0.43, "note": "This is a mixture of spins (⟨S²⟩ is 1.00 in ωB97M-V), so the pure singlet's gap may differ much. It's probably about twice as large."}}, "starts_relaxed": {"by the learned potential": 84, "by DFT": 7}, "in_ωB97X-D3(BJ)": {"parts": [{"part": "Mo", "count": 1, "Hirshfeld_charge_e": 0.23, "Hirshfeld_spin": 1.79}, {"part": "OMe", "count": 3, "distances_Å": {"Mo–O": 1.936}, "Hirshfeld_charge_e": -0.41, "Hirshfeld_spin": 0.07}], "angles_degrees": {"O–Mo–O": [120]}, "zero_point_energy_eV": 3.339, "atoms_Å": "Mo 0.000 0.000 0.000; C -0.879 2.864 0.203; O 0.149 1.920 0.197; H -1.608 2.694 1.021; H -1.454 2.872 -0.745; H -0.454 3.883 0.343; C -1.590 -1.402 2.127; O -0.354 -1.100 1.553; H -2.130 -0.497 2.473; H -1.445 -2.061 3.011; H -2.266 -1.932 1.426; C -1.193 -0.951 -2.587; O -0.075 -0.780 -1.770; H -0.891 -1.426 -3.547; H -1.691 0.009 -2.833; H -1.962 -1.602 -2.123"}}], "notes_on_the_results": {"doubts": ["The methods disagree on the spin of Mo(OMe)3⁺: the triplet is lower in PBE0-D3(BJ) and r²SCAN-D4, by up to 0.05 eV. The relaxed Mo(OMe)3⁺ is taken as the singlet in every method.", "The methods disagree on the spin of Mo(OMe)2: the quintet is lower in PBE0-D3(BJ) and r²SCAN-D4, by up to 0.38 eV. The relaxed Mo(OMe)2 is taken as the triplet in every method.", "In the reference determinant of CCSD(T), Mo(OMe)3⁻ at the neutral's structure is a mixture of spins (⟨S²⟩ is 2.36, against 2.00 for a pure triplet), which makes CCSD(T) and B2GP-PLYP-D3(BJ) less sure.", "In B2GP-PLYP-D3(BJ), Mo(OMe)3⁻ at the neutral's structure slid away from the electronic state that it started in."]}, "run_times": ["ωB97X-D3(BJ) relaxations of a neutral species, with its vibrations, and its single points in four functionals and with spin–orbit coupling, and its ions at that structure, its Hartree–Fock orbitals and its dipole in small fields, in PySCF (16 atoms): 1,925 s on 8 vCPUs (AMD EPYC).", "CCSD(T) in a quadruple-zeta basis, in PySCF, 6 runs (16 atoms): 925 to 13,356 s each on 32 vCPUs (AMD EPYC, Intel Xeon).", "search over the ions' shapes, conformers and spins, with the learned potential OrbMol-v2, 2 runs (5 to 16 atoms): 34 to 137 s each on 4 vCPUs (AMD EPYC).", "ωB97X-D3(BJ) relaxations of a cation, with its vibrations, and its single points in four functionals and with spin–orbit coupling, in PySCF (16 atoms): 1,638 s on 8 vCPUs (AMD EPYC).", "ωB97X-D3(BJ) relaxations of an anion, with its vibrations, and its single points in four functionals and with spin–orbit coupling, in PySCF (16 atoms): 2,289 s on 8 vCPUs (AMD EPYC).", "search over shapes, conformers and spins, with the learned potential OrbMol-v2 (11 atoms): 42 s on 4 vCPUs (Intel Xeon).", "ωB97X-D3(BJ) relaxations of a neutral species, with its vibrations, and its single points in four functionals and with spin–orbit coupling, in PySCF (11 atoms): 851 s on 8 vCPUs (Intel Xeon).", "CCSD(T) in a quadruple-zeta basis, in PySCF (11 atoms): 1,618 s on 16 vCPUs (AMD EPYC).", "ωB97X-D3(BJ) relaxations of a neutral species, with its vibrations, and its single points in four functionals and with spin–orbit coupling, and its ions at that structure, its Hartree–Fock orbitals and its dipole in small fields, in PySCF (5 atoms): 64 s on 4 vCPUs (AMD EPYC).", "CCSD(T) in a quadruple-zeta basis, in PySCF, 3 runs (5 atoms): 11 to 30 s each on 4 vCPUs (AMD EPYC).", "ωB97X-D3(BJ) relaxations of a cation, with its vibrations, and its single points in four functionals and with spin–orbit coupling, in PySCF (5 atoms): 71 s on 4 vCPUs (AMD EPYC).", "ωB97X-D3(BJ) relaxations of an anion, with its vibrations, and its single points in four functionals and with spin–orbit coupling, in PySCF (5 atoms): 70 s on 4 vCPUs (AMD EPYC)."]}